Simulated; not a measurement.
{"formula": "Hg3SnTe2Cl6", "space_group": "C2/m", "property": "effective masses", "method": {"name": "r²SCAN+rVV10 without spin–orbit coupling or phonons, as the bare bands' conductivity masses, averaged over each edge's carriers at 300 K", "program": "The DFT code and BoltzTraP2 26.3.1", "known_error": "In our tests against HSE06 with spin–orbit coupling, r²SCAN's mean masses were 8% off for the electrons of 12 semiconductors and 13% off for the holes of nine, which were mostly too light."}, "notes": ["A carrier's mass is the harmonic mean over directions.", "The distance to the next band is the least at one k-point, among the states within 0.1 eV of the edge.", "Coordinates of k are in the reciprocal axes of the conventional cell.", "The remaining notes are on the crystal's structure and ground state.", "The gap of a halide in r²SCAN+rVV10 is typically 25 to 35% too narrow, by our tests."], "structure": {"cell": {"a": 16.414, "b": 7.616, "c": 6.308, "beta": 117.09}, "sites": [["Hg", "2a", 0, 0, 0], ["Hg", "4e", 0.25, 0.25, 0], ["Sn", "2d", 0, 0.5, 0.5], ["Te", "4i", 0.1857, 0, 0.1879], ["Cl", "4i", 0.4079, 0, 0.0651], ["Cl", "8j", 0.0956, 0.2677, 0.4629]], "relaxed_in": "r²SCAN+rVV10", "starting_structure": "a calculated one from the Alexandria database"}, "values": {"electron_mass_mₑ": 0.36, "electron_masses_by_direction_mₑ": {"at 7° from [10−1]": 0.28, "along b": 0.32, "at 23° from the normal to the ab plane": 0.6}, "electron_density_of_states_mass_mₑ": 0.36, "effective_density_of_conduction_states_at_300_K_per_cm3": 5.5e+18, "conduction_bottom_at": "Γ", "distance_to_the_next_conduction_band_eV": 0.8, "hole_mass_mₑ": 2.2, "hole_masses_by_direction_mₑ": {"along a": 1.2, "along b": 2.1, "normal to the ab plane": 13}, "hole_density_of_states_mass_mₑ": 5.7, "effective_density_of_valence_states_at_300_K_per_cm3": 3.4e+20, "valence_top_at": "near k = (0, 0.61, 0)", "distance_to_the_next_valence_band_eV": 0.03}, "ground_state": {"method": "r²SCAN+rVV10", "program": "dft", "energy_above_hull_meV_per_atom": 0, "magnetic_order": "none"}, "run_times": {"this_property": ["r²SCAN+rVV10 single point with band energies, 6 runs (12 atoms, 30 k-points): from 11 s (bands at 44 k-points) to 45 s (bands at 320 k-points) on 16 vCPUs (Intel Xeon), summing to 2.5 min.", "r²SCAN+rVV10 single point with band energies (12 atoms, 30 k-points, bands at 1 k-point): 16 s on 4 vCPUs (Intel Xeon).", "BoltzTraP2, band interpolation and Boltzmann transport (12 atoms, 6 bands, 690 irreducible k-points): 17 s on 4 vCPUs (Intel Xeon).", "Together these used 42 vCPU-minutes."]}}